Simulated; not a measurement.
{"formula": "K2Pd2NpS4", "space_group": "C2/m", "property": "magnetic ground state among collinear orders", "method": {"name": "r²SCAN", "program": "dft", "known_error": "On compounds of Ce, Yb and the actinides in our tests, it told rightly whether a magnet has a net moment or is an antiferromagnet in 29 of 41, and gave moments to 30 of 43 that have no magnetic order."}, "notes": ["The moments are spins alone, and a site's is that within a sphere whose radius is about 0.4 of its atom's shortest bond.", "A label such as S1 counts that element's sites, in the structure's order.", "The values with spin–orbit coupling rest on a further run, with no atom moved and the spins started along c. All the others leave it out. A small change in an actinide's spin doesn't show that the coupling matters little.", "A partly filled 5f shell has several states in r²SCAN, and a calculation can end in one that is up to 0.1 eV per atom above the lowest, with another gap and another ranking of the magnetic orders. In our tests, r²SCAN's volumes for metals with moments on uranium, plutonium or americium ran from 6% too small to 15% too large.", "The moments on neptunium are the spins alone, without the orbital moment, which opposes the spin and is usually as large or larger. The real moments on neptunium, and their order, may be quite different, and in many such metals they vanish.", "The fillings of the 5f orbitals in these states weren't compared, so some of the difference between them may not be a coupling of the spins.", "DFT can miss strong correlation in the 5f bands of neptunium, so the real states at the Fermi level may be quite different.", "r²SCAN can give a metal moments that are too large, or that the real one lacks, and can choose the wrong order."], "caution": "Some of these results are doubtful; see the notes after them.", "structure": {"cell": {"a": 14.73, "b": 4.046, "c": 7.523, "beta": 109.64}, "sites": [["K", "4i", 0.1311, 0, 0.5682], ["Pd", "4i", 0.309, 0, 0.9844], ["Np", "2a", 0, 0, 0], ["S", "4i", 0.1948, 0, 0.1773], ["S", "4i", 0.4852, 0, 0.2336]], "relaxed_in": "r²SCAN", "starting_structure": "a calculated one from the Alexandria database"}, "values": {"magnetic_order": "antiferromagnetic", "kind_of_order_is_decided_in_this_method": true, "net_moment_μB_per_formula_unit": 0.0, "site_moments_μB": {"Pd": [0.06, -0.06], "Np": [3.02, -3.02], "S1": [0.05, -0.05], "S2": [0.06, -0.06]}, "with_spin_orbit": {"sizes_of_spin_moments_μB": {"Np": 2.83}}, "without_it_on_the_same_k_points": {"sizes_of_spin_moments_μB": {"Np": 3.02}}, "list_of_orders": [{"order": "the ground state's order (spins opposed in none of the Np–Np pairs at 3.99 Å, all at 7.58 Å and all at 7.61 Å)", "energy_meV_per_magnetic_atom": -53}, {"order": "spins opposed in all of the Np–Np pairs at 3.99 Å, none at 7.58 Å and half at 7.61 Å", "energy_meV_per_magnetic_atom": -40}, {"order": "spins opposed in none of the Np–Np pairs at 3.99 Å, all at 7.58 Å and none at 7.61 Å", "energy_meV_per_magnetic_atom": -3.1}, {"order": "parallel spins", "energy_meV_per_magnetic_atom": 0}]}, "ground_state": {"method": "r²SCAN", "program": "dft", "energy_above_hull_meV_per_atom": 70}, "notes_on_the_results": {"notes": ["By their coarse meshes of k-points, the list's energies can be several meV off.", "Spins are parallel out to 4.05 Å, and opposed in all of the Np–Np pairs at 7.52 Å and in all at 7.64 Å.", "This is the lowest state found from seven collinear starts. The list's distances and energies, per Np, are from rougher runs with fewer k-points, on the structure relaxed from parallel spins. With the two compared states relaxed and with the full k-points, this state lies 87 meV per Np below parallel spins. The list leaves out further states, from +28 up."]}}